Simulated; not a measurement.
{"formula": "AgAsO4", "space_group": "C2/c", "property": "dielectric response", "method": {"name": "r²SCAN perturbation theory, at 0 K", "program": "dft", "known_error": "In our tests against measurements, in r²SCAN, electronic permittivities under 5, in transition metals' compounds, were typically 10% off (4 crystals), and static ones under 20 were 4% off (85, mostly measured at room temperature)."}, "notes": ["The indices and the reflectance, at normal incidence, hold well below the gap and above the vibrations, and the polarisability is by Clausius and Mossotti's relation. A single permittivity is a mean over directions, and the single index and the reflectance follow from the mean electronic permittivity. The principal indices are listed lowest first, and the birefringence is their spread.", "Tensors have x along a and y in the plane of a and b, and a Born tensor is that of the atom at its site's listed position, with a row for each direction of the field. An element's sites are numbered in the structure's order.", "The listed frequencies are harmonic, at Γ and transverse, with each degenerate set given once. Stability away from Γ wasn't calculated.", "The remaining notes are on the crystal's structure and ground state.", "In our tests on oxides and fluorides of Cu or Ag that is beyond divalent, the gap in r²SCAN was typically 45 to 65% narrower than HSE06's, which may itself be too wide."], "caution": "Some of these results are doubtful; see the notes after them.", "values": {"static_permittivity": 7.3, "electronic_permittivity": 4.84, "ionic_permittivity": 2.47, "refractive_index": 2.2, "principal_refractive_indices": [2.025, 2.2, 2.358], "birefringence": 0.333, "reflectance_below_the_gap": 0.14, "electronic_polarisability_Å3_per_formula_unit": 12.0, "static_permittivity_tensor": [[7.79, 0, -0.7], [0, 6.38, 0], [-0.7, 0, 7.74]], "electronic_permittivity_tensor": [[5.12, 0, -0.35], [0, 4.1, 0], [-0.35, 0, 5.28]], "born_charges_e": [{"site": "Ag", "mean": 2.36, "tensor": [[2.84, 0.78, 0.37], [1.29, 1.68, 0.59], [-0.68, 0.46, 2.56]]}, {"site": "As", "mean": 4.31, "tensor": [[4.46, 0, -2.48], [0, 4.04, 0], [2.2, 0, 4.44]]}, {"site": "O1", "mean": -1.71, "tensor": [[-2.06, -0.6, 1.28], [-0.46, -1.27, 0.84], [0.41, 0.66, -1.8]]}, {"site": "O2", "mean": -1.63, "tensor": [[-1.6, -0.73, -0.22], [-0.89, -1.58, -0.69], [-1.17, -0.9, -1.7]]}], "infrared_active_frequencies_cm-1": [95, 118, 146, 200, 208, 240, 273, 277, 286, 307, 506, 527, 570, 572, 749, 752, 791, 813], "permittivity_that_each_adds": [0.15, 0.02, 0.07, 0.13, 0.05, 0.17, 0.09, 0.06, 0.12, 0.16, 0.04, 0.18, 0.0, 0.28, 0.27, 0.38, 0.29, 0.01], "other_optical_frequencies_cm-1": [116, 121, 178, 204, 234, 270, 315, 420, 493, 500, 506, 770, 794, 801, 838], "highest_polar_longitudinal_frequency_cm-1": 867}, "structure": {"cell": {"a": 8.076, "b": 5.848, "c": 7.663, "beta": 96.52}, "sites": [["Ag", "4c", 0.25, 0.25, 0], ["As", "4e", 0, 0.0721, 0.25], ["O", "8f", 0.0197, 0.2355, 0.0696], ["O", "8f", 0.1817, 0.0764, 0.7803]], "relaxed_in": "r²SCAN", "starting_structure": "a guess, made by putting other elements into another crystal's structure, and relaxing or resizing it with learned potentials"}, "ground_state": {"method": "r²SCAN", "program": "dft", "energy_above_hull_meV_per_atom": 75, "magnetic_order": "none"}, "notes_on_the_results": {"notes": ["The k-mesh may be coarse for the vibrations. It wasn't refined further, since a small error in their forces would change the static permittivity by under 4%.", "Of the 2.47 that the ions add to the mean permittivity, 0.38 comes from the vibration at 752 cm⁻¹ (kinetic energy 84% O and 16% As), 0.29 from that at 791 cm⁻¹ (85% O and 14% As) and 0.28 from that at 572 cm⁻¹ (76% O and 15% Ag). The lowest vibration that adds 0.1 or more is at 95 cm⁻¹ (76% Ag and 19% O), and adds 0.15. The polar vibrations' mean frequency, weighted by what each adds and taken over inverse squares, is 259 cm⁻¹.", "The lowest optical vibration's kinetic energy is 76% Ag and 19% O, and the highest one's 83% O and 17% As.", "The structure's symmetry forbids piezoelectricity."]}, "run_times": {"this_property": ["r²SCAN DFPT Γ-point phonons, permittivity and Born charges with their ground state (12 atoms, 96 k-points, further k-points of its own for the field's response): 54 s on 16 vCPUs (Intel Xeon)."]}}